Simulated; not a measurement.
{"formula": "HfNi5Pt6", "space_group": "Cmmm", "property": "plasma frequency and Fermi velocity", "method": {"name": "r²SCAN", "program": "The DFT code and BoltzTraP2 26.3.1", "known_error": "In our tests on 28 metals, its plasma frequencies missed the measured ones by 13% in the median and were mostly too high, most of all in the magnets Fe and FeSn, at 1.7 and 2.6 times the measured."}, "notes": ["BoltzTraP2 interpolated the bands from 1367 irreducible k-points. The sums over the Fermi surface are at 300 K, without spin–orbit coupling. The plasma frequency is Drude's, unscreened. All electrons are taken to have one mean free path λ, which isn't calculated. Correlations that make electrons heavier are left out.", "These are the figures of the magnetic order that is given, and can change much with that order.", "The remaining notes are on the crystal's structure and ground state.", "r²SCAN can give a metal moments that are too large, or that the real one lacks, and can choose the wrong order."], "values": {"plasma_frequency_eV": 4.52, "rms_fermi_velocity_1e5_m_per_s": 3.58, "resistivity_times_mean_free_path_1e-16_ohm_m2": 10.8, "lowest_plasma_frequency_eV": 4.17, "highest_plasma_frequency_eV": 4.74, "resistivity_times_mean_free_path_along_best_axis_1e-16_ohm_m2": 10.2, "resistivity_times_mean_free_path_along_worst_axis_1e-16_ohm_m2": 12.2, "spin_polarisation_of_current_percent": 38}, "structure": {"cell": {"a": 3.876, "b": 11.583, "c": 7.388}, "sites": [["Hf", "2a", 0, 0, 0], ["Ni", "2d", 0, 0, 0.5], ["Ni", "4i", 0, 0.3282, 0], ["Ni", "4j", 0, 0.3403, 0.5], ["Pt", "4l", 0, 0.5, 0.256], ["Pt", "8n", 0, 0.1696, 0.2576]], "relaxed_in": "r²SCAN", "starting_structure": "a calculated one from the Alexandria database"}, "ground_state": {"method": "r²SCAN", "program": "dft", "energy_above_hull_meV_per_atom": 64, "magnetic_order": "ferromagnetic"}, "notes_on_the_results": {"notes": ["The plasma frequency is 4.74 eV along a, 4.62 along b and 4.17 along c, with a root mean square of 4.52.", "The resistivity times λ is 10.2 × 10⁻¹⁶ Ω m² along b, 10.2 along a and 12.2 along c, with a harmonic mean of 10.8.", "The mean plasma frequency is 3.75 eV for the majority spin and 2.52 eV for the minority spin, which add in squares. In these sums the two spins have 0.16 and 0.68 states per eV and atom, with root-mean-square velocities of 6.80 and 2.22 × 10⁵ m/s. With one relaxation time, the current's spin polarisation is 38%, in favour of the majority spin."]}, "run_times": {"this_property": ["r²SCAN single point with band energies, 11 runs (12 atoms, 600 k-points, spin-polarised): from 38 s (bands at 341 k-points) to 1.8 min (bands at 320 k-points) on 16 vCPUs, summing to 12 min.", "BoltzTraP2, band interpolation and Boltzmann transport, 4 runs (12 atoms, 20 bands): from 9 s (88 irreducible k-points) to 24 s (1,367 irreducible k-points) on 4 vCPUs (AMD EPYC), summing to 64 s.", "Together these used 3.2 vCPU-hours."]}}